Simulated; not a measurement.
{"formula": "GaAl3N4", "space_group": "P-43m", "property": "doping limits", "method": {"name": "r²SCAN supercells of the charged native defects, at one k-point, corrected for their size, and set against HSE06's band edges", "program": "VASP 6.6.1, with our DFT code for the band edges and the permittivity, and pydefect 0.10.1 for the correction", "known_error": "Where two crystals' limits differed by 0.75 eV or more, the one with the lower value had reached the higher measured carrier density in 26 of 26 p-type pairs, mostly against three oxides, and 36 of 47 n-type ones, and in wide gaps the limits can be too hopeful by 0.7 eV or more."}, "notes": ["The limits are from vacancies of Ga, Al and N; interstitial Ga, Al and N; the antisites N on Ga, N on Al, Ga on N, Al on N and Ga on Al. Net charges are in brackets, with any spin. With its electrons paired, each is taken at its usual charges, or, if it has none, at growing charges of both signs, up to one that is too great for it, and beyond 4 only as far as its ions' full charges lead. Unpaired electrons are tried where one of those states has a level for them. A listed state needn't be the defect's stable one anywhere in the gap, and at a high charge may include carriers that the host traps beside it. The supercell has 72 atoms, and its images lie 9.8 Å apart. There, at one mean-value k-point, away from Γ, VASP relaxed 110 defect structures with PBEsol, and then, with r²SCAN, each defect's best at each charge that it held. A relaxation stops, often at its first step in the second functional, once it is predicted to gain under 4 meV more in the first or 8 meV in the second, and that gain is counted. One that runs out of steps may have up to 50 meV left. The size correction (after Kumagai and Oba) uses a static permittivity of 8.4.", "A limit is the Fermi level at which the first of these native defects costs nothing, and says nothing of whether a dopant dissolves or is shallow.", "The remaining notes are on the crystal's structure and ground state.", "The gap in r²SCAN is typically 20 to 30% too narrow, by our tests."], "caution": "The crystal's structure or ground state is in some doubt; see the notes after the results.", "structure": {"cell": {"a": 4.401}, "sites": [["Ga", "1a", 0, 0, 0], ["Al", "3c", 0, 0.5, 0.5], ["N", "4e", 0.2555, 0.2555, 0.2555]], "relaxed_in": "r²SCAN", "starting_structure": "a calculated one from the Open Quantum Materials Database"}, "values": {"host_band_gap_eV": 4.63, "p_type_limit_above_valence_band_eV": 0.28, "n_type_limit_below_conduction_band_eV": -0.67, "growth_for_these_limits": "the best for each doping"}, "ground_state": {"method": "r²SCAN", "program": "our DFT code", "energy_above_hull_meV_per_atom": 20, "magnetic_order": "none"}, "notes_on_the_results": {"notes": ["Aligned by the mean electrostatic potential, HSE06's valence-band top lies 0.65 eV below r²SCAN's, and its conduction-band bottom 0.01 eV below r²SCAN's, whose gap is 4.00 eV with the supercell's settings. The chemical potentials are bounded by the crystal's competing phases, calculated in our DFT code with r²SCAN at 0 K, and by N₂ at 1000 K and 1 bar, with free energies from CODATA and the NIST-JANAF tables. Any lower form of its own formula is ignored. These energies put the crystal 20 meV per atom above its competing phases of other formulas, which is within the functional's error, so it is taken as level with them, which narrows the chemical potentials' range or fixes them.", "p-type limit: 0.28 eV, counted from the valence-band top into the gap. With the Fermi level there, interstitial Al (3+) costs nothing. This is with chemical potentials, counted from the elements at 0 K, of −0.28 eV for Ga, −2.23 eV for Al and −1.03 eV for N, in equilibrium with N₂ gas at 1000 K and 1 bar, solid AlN from the Materials Project and solid GaN from the Materials Project.", "In that growth, with the Fermi level at the valence-band top, the formation energies, in the order in which the donors would pin it, are −0.84 eV for interstitial Al (3+), −0.73 eV for the N vacancy (3+), −0.14 eV for the N vacancy (2+, spin 1/2), 0.12 eV for interstitial Ga (3+), 0.26 eV for Ga on N (4+), 1.28 eV for Al on N (4+), 2.08 eV for Al on N (5+, spin 1/2), 3.62 eV for Al on N (6+), 0.75 eV for the N vacancy (+), 2.27 eV for Ga on N (3+, spin 1/2), 2.82 eV for interstitial N (3+), 3.41 eV for Al on N (3+, spin 1/2), 2.62 eV for interstitial Al (2+, spin 1/2), 2.85 eV for interstitial N (2+, spin 1/2), 3.20 eV for interstitial Ga (2+, spin 1/2), 3.89 eV for Ga on N (2+, spin 1), 5.54 eV for N on Al (2+), 5.70 eV for N on Ga (2+), 6.01 eV for Al on N (2+), 3.56 eV for interstitial N (+, spin 1), 5.77 eV for Ga on N (+, spin 3/2), 6.36 eV for interstitial Ga (+), 6.85 eV for N on Al (+, spin 1/2), 7.14 eV for N on Ga (+, spin 1/2) and 9.06 eV for Al on N (+, spin 1/2). Where a defect costs more at a greater charge, by these energies it never takes that charge with the Fermi level in the gap. Interstitial Al (3+) has 4 N at 1.83 Å.", "n-type limit: −0.67 eV, counted from the conduction-band bottom into the gap, and so inside the band. Only with the Fermi level there would the Ga vacancy (3−) cost nothing. This is with chemical potentials, counted from the elements at 0 K, of 0.00 eV for Ga, −1.96 eV for Al and −1.31 eV for N, in equilibrium with elemental Ga, solid AlN from the Materials Project and solid GaN from the Materials Project.", "In that growth, with the Fermi level at the conduction-band bottom, the formation energies, in the order in which the acceptors would pin it, are 2.02 eV for the Ga vacancy (3−), 2.07 eV for the Al vacancy (3−), 3.32 eV for the Ga vacancy (2−, spin 1/2), 3.39 eV for the Al vacancy (2−, spin 1/2), 5.70 eV for interstitial N (3−), 5.87 eV for the N vacancy (3−), 8.39 eV for N on Ga (4−), 8.84 eV for N on Al (4−), 4.76 eV for the N vacancy (2−, spin 1/2), 7.22 eV for N on Ga (3−, spin 1/2), 7.55 eV for N on Al (3−, spin 1/2), 5.73 eV for interstitial N (2−, spin 1/2), 14.04 eV for Al on N (4−), 7.12 eV for Ga on N (2−), 7.51 eV for N on Al (2−), 7.55 eV for N on Ga (2−), 12.32 eV for Al on N (3−, spin 1/2), 4.23 eV for the N vacancy (−), 4.87 eV for interstitial N (−), 11.06 eV for Al on N (2−), 7.31 eV for Ga on N (−, spin 1/2), 7.92 eV for N on Al (−, spin 1/2), 7.97 eV for N on Ga (−, spin 1/2) and 11.05 eV for Al on N (−, spin 1/2). Where a defect costs more at a greater charge, by these energies it never takes that charge with the Fermi level in the gap. Around the Ga vacancy (3−), its 4 nearest N (at first 1.95 Å away) move about 0.15 Å outwards.", "HSE06 often falls short in a gap this wide. DD-RSH-CAM, a hybrid whose exact exchange follows the crystal's screening in r²SCAN, puts the band edges 5.5 eV apart, by our DFT code and without spin–orbit coupling. With its edges in place of HSE06's, the same defects would give a p-type limit of 0.83 eV and an n-type limit of −0.36 eV. In our tests on four oxides and nitrides, published n-type limits lay within about 0.2 eV of DD-RSH-CAM's, and three p-type ones between the two hybrids'.", "N on Ga (4+), N on Ga (3+), N on Al (4+), N on Al (3+), Ga on N (6+) and Ga on N (5+) are left out, since each doesn't hold that charge here, and takes electrons from the valence band or from distant atoms. N on Ga (6−), N on Ga (5−), N on Al (6−), N on Al (5−), Ga on N (4−), Ga on N (3−), Ga on Al (2−) and Ga on Al (−) are left out, since each doesn't hold that charge here, and gives electrons to the conduction band or to distant atoms. Whether a defect holds a charge was tested only in PBEsol or r²SCAN, so a state that is left out might be held with the Fermi level between r²SCAN's band edge and HSE06's. The p-type limit lies beyond r²SCAN's own band edge, so such a state could pin the Fermi level sooner. A hole or an electron in a wide orbital that is made of a band's own states is taken to move with that band's edge from r²SCAN to HSE06. The formation energies above include that change, which is −0.02 eV for Al on N (4−) and −0.01 eV for Al on N (3−, spin 1/2).", "The remaining notes are on the crystal's structure and ground state.", "Another structure of this formula, one from Alexandria in space group Pmn2_1, lies 18 meV per atom below the crystal."]}, "run_times": {"this_property": ["Our DFT code, r²SCAN single point (8 atoms, 5×5×5 k-mesh): 5 s on 4 vCPUs (AMD EPYC).", "Our DFT code, HSE06 single point with band energies (8 atoms, 54 k-points, bands at 1 k-point): 8 s on 16 vCPUs (AMD EPYC).", "Our DFT code, r²SCAN single point with band energies (8 atoms, 256 k-points, bands at 4 k-points): 6 s on 4 vCPUs (AMD EPYC).", "Our DFT code, r²SCAN DFPT Γ-point phonons, permittivity and Born charges with their ground state (8 atoms, 5×5×5 k-mesh, further k-points of its own for the field's response): 20 s on 4 vCPUs (AMD EPYC).", "pydefect, finite-size charge corrections, 162 runs: 2 to 4 s each on 4 vCPUs, summing to 8.1 min.", "Our DFT code, r²SCAN DFPT permittivity and Born charges with their ground state (8 atoms, 5×5×5 k-mesh, further k-points of its own for the field's response): 10 s on 4 vCPUs (AMD EPYC).", "Our DFT code, RPA@r²SCAN dielectric matrix at one q-point with its ground state (8 atoms, 4 k-points, 765 empty bands, 150 eV screening cutoff): 6 s on 4 vCPUs (AMD EPYC).", "Our DFT code, DD-RSH-CAM single point (8 atoms, 54 k-points): 8 s on 16 vCPUs (AMD EPYC).", "Our DFT code, DD-RSH-CAM's screened stand-in single point with band energies (8 atoms, 54 k-points, bands at 1 k-point): 11 s on 16 vCPUs (AMD EPYC).", "Its runs, timed or not, include those on the perfect crystal, and any on an element, but not those behind its hull of competing phases."]}}